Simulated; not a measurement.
{"subject": "A step of wet etching: the Si–C bond of SiF₃–CH₃, attacked in water by HF, with 4 further water molecules", "context": "The cluster is a free molecule that stands for one site of a low-k organosilicate, with no lattice to hold it. The etchant is met in dilute HF. Clusters and etchants are crossed systematically, so this needn't be a workable etch, and one step's rate isn't a film's etch rate.", "cluster_smiles": "F[Si:1](F)(F)[CH3:2]", "etchant_smiles": "[FH:3]", "numbered_atoms": "1 is the centre, 2 leaves it, and 3 or an atom like it attacks. Protons on N, O, S and halogens are free to move, so the names are of the starting forms.", "total_charge": 0, "method": {"search": "A learned potential (OrbMol-v2), with a correction for the solvent that we fitted to DFT, searched at random for the complexes, intermediates and saddles, with protons passing directly or by way of the other molecules. It kept only paths on which the named etchant breaks the named bond, though a water may bind the centre too, and which leave the cluster's other bonds whole. So an attack by another of the molecules, on another bond or on a capping group may be faster. Most of that search ran on a quicker network that we taught to copy the potential, which then refined the lowest. All structures are closed shells, so no path by way of radicals, or of the solid's own electrons and holes, was searched.", "structures_and_vibrations": "B3LYP-D4 in PySCF, in a C-PCM continuum of water with SMD's radii (but at least 2 Å for metals), then converged the lowest candidates, followed each saddle downhill to both its ends by relaxations in short steps, and gave the vibrations, by differences of its forces. Its basis is def2-SVP on H to F, and def2-TZVP on heavier atoms without the main groups' f functions, with diffuse functions on N, chalcogens and halogens. Every structure, vibration and energy here is from DFT or beyond. ", "energies": "Final energies are single points by PySCF, in the def2-TZVPD basis with density fitting, in SMD's continuum of water at 25 °C, with SMD18's radii for Br and I and at least 2 Å for each metal. Elements past Kr have def2's scalar-relativistic core potentials, and there is no other relativity, no spin–orbit coupling and no counterpoise correction. The second continuum is C-PCM, with 1.2 times the van der Waals radii (1.32 Å for H, and at least 2.4 Å for metals) and no surface tensions. The values in a vacuum are on the same structures. There most ions with two or more negative charges don't bind their last electrons, which only the basis holds in. CCSD(T) is a composite estimate of its basis limit in a vacuum, with ωB97M-V's solvation energy added: Hartree–Fock in quadruple zeta, MP2's correlation extrapolated from triple and quadruple zeta (both by PySCF), and Psi4's DLPNO-CCSD(T) less its local MP2 in triple zeta, with its normal cut-offs, but for a tight one on pairs and looser ones on triples. The bases are jun-cc-pV(n+d)Z for H, B to F and Al to Cl, cc-pwCVnZ for the d block, and aug-cc-pwCVnZ less its highest diffuse shell for the heavier p block, with core potentials from Cu on. The d block's outer cores and the heavier p block's d shells are correlated, and other cores are frozen. On 14 small reactions of ours, the local approximation was 0.014 eV (0.6% of their mean size) from canonical CCSD(T) on average, and at most 0.04 eV (3%), and bound every complex a little too weakly.", "charges_and_bond_orders": "Charges, Wiberg's bond orders (both in intrinsic atomic orbitals) and frontier levels are ωB97M-V's in SMD. Atoms are numbered by their lines in that point's own structure, and angles are in degrees.", "free_energies": "A free energy adds to each method's energy the zero-point and thermal terms of a rigid rotor and harmonic oscillator, with Grimme's free-rotor entropy for soft modes, at 1 mol/L. Each state is the lowest arrangement that was found for it, with no symmetry number or entropy of conformers, so values are for one bond. Changes of conformer and of hydrogen bonds, the moves of protons away from an intermediate's centre or within the reactants' and products' complexes, and a metal's uptake of water are all taken to be fast.", "barriers_and_rates": "The barrier is the largest rise in free energy along the path, from the separate reactants, their complex, or any intermediate that is reached before that rise's top. B3LYP-D4, with estimated thermal terms, judges which minima off the path are so reached. But where such a minimum seemed deep enough to raise the barrier, and its way in lay within about 30 kJ/mol of that top, ωB97M-V at 25 °C settles it for all methods. Every method's barrier is along the path that is lowest by ωB97M-V, which needn't be its own lowest. Rates are Eyring's, with no tunnelling or recrossing. The continuum is that of pure water at 25 °C at every temperature, which is a rough stand-in for a hot or concentrated bath, and its own entropy is counted in the energy. Bringing molecules together costs a gas's entropy here, so a barrier from the separate reactants probably grows too fast with temperature, by roughly 15 kJ/mol in 100 K, and these rates give no reliable activation energy."}, "known_errors": "These calculations missed their check against measurements, in every method. On 31 measured rates of molecules in water, ωB97M-V's barriers are 13 kJ/mol (17%) off on average, which is over a hundredfold in rate. It orders 49 of 53 clearly different pairs of molecules' rates rightly, but its differences are about as far off as the measured ones are large. Against 19 etch rates of Si, Ge and their compounds, each taken as one site's barrier, it's 27 kJ/mol (30%) off, and orders only 16 of 21 clear pairs rightly, so it doesn't predict selectivities. Its 22 activation energies are 30 kJ/mol (51%) too low on average. No molecule tested an oxidation, fluoride's attack on Si, or any bond of Si or Ge but Si–O, and nothing tested HfO₂, ZrO₂, a low-k film or any III–V compound but AlN. In our own tests, three new searches in place of the one, with an earlier and less thorough way of following them up, moved 102 barriers by 4 kJ/mol (6%) on average, 13 of them by over 10, and by at most 26. Converging and vibrating the structures again in a triple-zeta basis on every atom moved 21 smaller cases' barriers by 1.2 kJ/mol (1.4%) on average, and by at most 4. The forces leave out the grid's response. Adding it, on a finer grid, moved 34 structures' free energies by 0.3 kJ/mol on average (0.4% of a typical barrier), and by at most 3.", "separate_reactants": {"about": "The zero of every level is the cluster alone at 1 mol/L, and the etchant together with its waters at 1 mol/L, each in the continuum.", "cluster": {"centre": "Si2", "centre's_charge": 2.04, "centre's_neighbours": [{"atoms": "Si2–C1", "group": "CH₃, which leaves", "length_ang": 1.815, "bond_order": 0.85, "charge": -0.97}, {"atoms": "Si2–F3", "group": "F", "length_ang": 1.599, "bond_order": 0.65, "charge": -0.57, "hydrogen_bonds_accepted": 0, "angle_from_the_leaving_atom": 113}, {"atoms": "Si2–F4", "group": "F", "length_ang": 1.599, "bond_order": 0.65, "charge": -0.57, "hydrogen_bonds_accepted": 0, "angle_from_the_leaving_atom": 113}, {"atoms": "Si2–F5", "group": "F", "length_ang": 1.599, "bond_order": 0.65, "charge": -0.57, "hydrogen_bonds_accepted": 0, "angle_from_the_leaving_atom": 113}], "highest_filled_eV": -12.514, "lowest_empty_eV": 0.85}, "etchant_with_its_waters": {"molecules": "HF + 4 H₂O", "highest_filled_eV": -11.544, "imaginary_modes_counted_as_real_per_cm": ["13i"]}}, "mechanism": "associative: the centre takes a new group, and the bond breaks afterwards", "lowest_path_found": [{"point": "the reactants' complex", "molecules": "SiCH₃F₃ + HF + 4 H₂O", "free_energy_at_25_C_kJ_per_mol": {"ωB97M-V": 31.8, "PBE0-D3(BJ)": 32.4, "r²SCAN-D4": 29.4, "LC-ωPBE-D3(BJ)": 32.6, "CCSD(T)": 34.0, "ωB97M-V in C-PCM": 39.1}, "energy_without_thermal_terms_by_ωB97M-V_kJ_per_mol": -17.8, "centre": "Si2", "centre's_charge": 2.02, "centre's_neighbours": [{"atoms": "Si2–C5", "group": "CH₃, which leaves", "length_ang": 1.815, "bond_order": 0.85, "charge": -0.96}, {"atoms": "Si2–F1", "group": "F", "length_ang": 1.597, "bond_order": 0.65, "charge": -0.57, "hydrogen_bonds_accepted": 0, "angle_from_the_leaving_atom": 114}, {"atoms": "Si2–F3", "group": "F", "length_ang": 1.601, "bond_order": 0.65, "charge": -0.57, "hydrogen_bonds_accepted": 0, "angle_from_the_leaving_atom": 112}, {"atoms": "Si2–F4", "group": "F", "length_ang": 1.599, "bond_order": 0.65, "charge": -0.57, "hydrogen_bonds_accepted": 0, "angle_from_the_leaving_atom": 114}]}, {"point": "saddle 1", "what": "Between the two ends of its descents, Si2–F6 forms and H14 moves from F6 to O8.", "unstable_mode_per_cm": "80i", "that_mode_mostly_changes": ["Si2–F6", "F6–H14"], "free_energy_at_25_C_kJ_per_mol": {"ωB97M-V": 40.2, "PBE0-D3(BJ)": 44.2, "r²SCAN-D4": 33.8, "LC-ωPBE-D3(BJ)": 44.7, "CCSD(T)": 47.6, "ωB97M-V in C-PCM": 50.4}, "energy_without_thermal_terms_by_ωB97M-V_kJ_per_mol": -12.8, "centre": "Si2", "centre's_charge": 1.99, "centre's_neighbours": [{"atoms": "Si2–C5", "group": "CH₃, which leaves", "length_ang": 1.826, "bond_order": 0.85, "charge": -0.95}, {"atoms": "Si2–F1", "group": "F", "length_ang": 1.601, "bond_order": 0.65, "charge": -0.57, "hydrogen_bonds_accepted": 0, "angle_from_the_leaving_atom": 118}, {"atoms": "Si2–F3", "group": "F", "length_ang": 1.618, "bond_order": 0.62, "charge": -0.59, "hydrogen_bonds_accepted": 0, "angle_from_the_leaving_atom": 108}, {"atoms": "Si2–F4", "group": "F", "length_ang": 1.605, "bond_order": 0.64, "charge": -0.57, "hydrogen_bonds_accepted": 0, "angle_from_the_leaving_atom": 118}, {"atoms": "Si2–F6", "group": "F", "length_ang": 2.599, "bond_order": 0.1, "charge": -0.62, "hydrogen_bonds_accepted": 2, "angle_from_the_leaving_atom": 78}], "other_changing_bonds": [{"atoms": "F6–H14", "length_ang": 1.221, "bond_order": 0.34}, {"atoms": "O8–H14", "length_ang": 1.138, "bond_order": 0.49}]}, {"point": "intermediate 1", "what": "an adduct", "molecules": "SiCH₃F₄⁻ + H₃O⁺ + 3 H₂O", "free_energy_at_25_C_kJ_per_mol": {"ωB97M-V": 21.8, "PBE0-D3(BJ)": 25.7, "r²SCAN-D4": 18.0, "LC-ωPBE-D3(BJ)": 25.6, "CCSD(T)": 29.2, "ωB97M-V in C-PCM": 35.1}, "energy_without_thermal_terms_by_ωB97M-V_kJ_per_mol": -42.2, "centre": "Si2", "centre's_charge": 1.95, "centre's_neighbours": [{"atoms": "Si2–C5", "group": "CH₃, which leaves", "length_ang": 1.857, "bond_order": 0.79, "charge": -0.94}, {"atoms": "Si2–F1", "group": "F", "length_ang": 1.7, "bond_order": 0.52, "charge": -0.65, "hydrogen_bonds_accepted": 0, "angle_from_the_leaving_atom": 97}, {"atoms": "Si2–F3", "group": "F", "length_ang": 1.66, "bond_order": 0.58, "charge": -0.58, "hydrogen_bonds_accepted": 1, "angle_from_the_leaving_atom": 121}, {"atoms": "Si2–F4", "group": "F", "length_ang": 1.662, "bond_order": 0.57, "charge": -0.58, "hydrogen_bonds_accepted": 1, "angle_from_the_leaving_atom": 121}, {"atoms": "Si2–F6", "group": "F", "length_ang": 1.742, "bond_order": 0.47, "charge": -0.62, "hydrogen_bonds_accepted": 1, "angle_from_the_leaving_atom": 93}]}, {"point": "saddle 2", "what": "Between the two ends of its descents, Si2–O8 forms, Si2–C5 breaks, H17 moves from O8 to C5 and H18 moves from O7 to O8.", "unstable_mode_per_cm": "1023i", "that_mode_mostly_changes": ["O8–H17", "C5–H17"], "free_energy_at_25_C_kJ_per_mol": {"ωB97M-V": 140.5, "PBE0-D3(BJ)": 141.3, "r²SCAN-D4": 124.6, "LC-ωPBE-D3(BJ)": 142.6, "CCSD(T)": 149.1, "ωB97M-V in C-PCM": 150.5}, "energy_without_thermal_terms_by_ωB97M-V_kJ_per_mol": 86.3, "centre": "Si2", "centre's_charge": 2.04, "centre's_neighbours": [{"atoms": "Si2–C5", "group": "CH₄, which leaves", "length_ang": 2.043, "bond_order": 0.43, "charge": -0.86}, {"atoms": "Si2–F1", "group": "F", "length_ang": 1.661, "bond_order": 0.55, "charge": -0.62, "hydrogen_bonds_accepted": 0, "angle_from_the_leaving_atom": 86}, {"atoms": "Si2–F3", "group": "F", "length_ang": 1.626, "bond_order": 0.62, "charge": -0.58, "hydrogen_bonds_accepted": 0, "angle_from_the_leaving_atom": 134}, {"atoms": "Si2–F4", "group": "F", "length_ang": 1.623, "bond_order": 0.62, "charge": -0.59, "hydrogen_bonds_accepted": 0, "angle_from_the_leaving_atom": 114}, {"atoms": "Si2–F6", "group": "F", "length_ang": 1.661, "bond_order": 0.55, "charge": -0.62, "hydrogen_bonds_accepted": 0, "angle_from_the_leaving_atom": 86}, {"atoms": "Si2–O8", "group": "OH₂", "length_ang": 3.036, "bond_order": 0, "charge": -0.72, "hydrogen_bonds_accepted": 1, "angle_from_the_leaving_atom": 59}], "other_changing_bonds": [{"atoms": "C5–H17", "length_ang": 1.292, "bond_order": 0.51}, {"atoms": "O8–H17", "length_ang": 1.381, "bond_order": 0.27}]}, {"point": "the products' complex", "molecules": "SiHOF₄⁻ + CH₄ + H₃O⁺ + 2 H₂O", "free_energy_at_25_C_kJ_per_mol": {"ωB97M-V": -80.0, "PBE0-D3(BJ)": -69.5, "r²SCAN-D4": -85.6, "LC-ωPBE-D3(BJ)": -74.8, "CCSD(T)": -78.3, "ωB97M-V in C-PCM": -68.7}, "energy_without_thermal_terms_by_ωB97M-V_kJ_per_mol": -135.3, "centre": "Si2", "centre's_charge": 2.06, "centre's_neighbours": [{"atoms": "Si2–C5", "group": "CH₄, which leaves", "length_ang": 4.021, "bond_order": 0, "charge": -0.67}, {"atoms": "Si2–F1", "group": "F", "length_ang": 1.632, "bond_order": 0.6, "charge": -0.6, "hydrogen_bonds_accepted": 0}, {"atoms": "Si2–F3", "group": "F", "length_ang": 1.687, "bond_order": 0.53, "charge": -0.65, "hydrogen_bonds_accepted": 0}, {"atoms": "Si2–F4", "group": "F", "length_ang": 1.698, "bond_order": 0.5, "charge": -0.62, "hydrogen_bonds_accepted": 1}, {"atoms": "Si2–F6", "group": "F", "length_ang": 1.631, "bond_order": 0.6, "charge": -0.6, "hydrogen_bonds_accepted": 0}, {"atoms": "Si2–O7", "group": "OH", "length_ang": 1.675, "bond_order": 0.67, "charge": -0.86, "hydrogen_bonds_accepted": 1}], "imaginary_modes_counted_as_real_per_cm": ["44i"]}], "barrier": {"at_25_C_kJ_per_mol": {"ωB97M-V": 140.5, "PBE0-D3(BJ)": 141.3, "r²SCAN-D4": 124.6, "LC-ωPBE-D3(BJ)": 142.6, "CCSD(T)": 149.1, "ωB97M-V in C-PCM": 150.5}, "range_over_the_methods_kJ_per_mol": 25.9, "that_range_as_percent_of_ωB97M-V's_barrier": 18, "by_ωB97M-V_it_runs": "from the separate reactants to saddle 2", "its_parts_by_ωB97M-V_kJ_per_mol": {"energy_in_a_vacuum": 111.2, "the_continuum": -25.0, "zero_point_energy": 1.5, "thermal_enthalpy": 0.4, "minus_T_times_entropy": 52.4}, "the_same_rise_by_the_structures'_B3LYP-D4_kJ_per_mol": 158.5}, "rates": [{"celsius": 25, "barrier_by_ωB97M-V_kJ_per_mol": 140.5, "log10_of_the_rate_per_second_with_1_mol_per_L_of_etchant": {"ωB97M-V": -11.8, "PBE0-D3(BJ)": -12.0, "r²SCAN-D4": -9.0, "LC-ωPBE-D3(BJ)": -12.2, "CCSD(T)": -13.3, "ωB97M-V in C-PCM": -13.6}, "log10_of_the_dilute_rate_constant_from_the_separate_reactants_by_ωB97M-V_L_per_mol_s": -11.8}, {"celsius": 80, "barrier_by_ωB97M-V_kJ_per_mol": 150.7, "log10_of_the_rate_per_second_with_1_mol_per_L_of_etchant": {"ωB97M-V": -9.4, "PBE0-D3(BJ)": -9.5, "r²SCAN-D4": -7.1, "LC-ωPBE-D3(BJ)": -9.7, "CCSD(T)": -10.7, "ωB97M-V in C-PCM": -10.9}}], "net_reaction": {"about": "That bond's reaction with the neutral reagent, between separate molecules in the continuum with no explicit water, each at 1 mol/L but for water, which is pure. Against eight measured equilibria, ωB97M-V's net reactions are 28 kJ/mol (109%) too favourable for the four in which HF replaces a borate's OH, and 6 (47%) off on average for the rest. Against the NBS tables (Wagman et al., J. Phys. Chem. Ref. Data 11, Suppl. 2, 1982), ωB97M-V in SMD hydrates a lone HF 14 kJ/mol (43%) too weakly, and a water 4 kJ/mol (16%) too strongly, which by itself makes the side with HF too high.", "smiles": "C[Si](F)(F)F + F >> C + F[Si](F)(F)F", "free_energy_at_25_C_kJ_per_mol": {"ωB97M-V": -93.1, "PBE0-D3(BJ)": -87.0, "r²SCAN-D4": -101.4, "LC-ωPBE-D3(BJ)": -85.7, "CCSD(T)": -99.3, "ωB97M-V in C-PCM": -100.1}, "energy_without_thermal_terms_by_ωB97M-V_kJ_per_mol": -92.0}, "other_saddles_or_held_points": {"about": "These are the structures' own B3LYP-D4 energies, with no thermal terms, above the reactants' complex. None is on the paths above.", "list": [{"between": ["the reactants' complex", "an adduct"], "is_a_saddle": true, "energy_kJ_per_mol": 9.7, "changing_bonds_ang": ["Si–O 2.84"]}, {"between": ["an adduct", "an adduct"], "is_a_saddle": true, "energy_kJ_per_mol": 40.2, "changing_bonds_ang": ["Si–F 2.25", "F–H 1.09", "O–H 1.28"]}, {"between": ["the reactants' complex", "an adduct"], "is_a_saddle": true, "energy_kJ_per_mol": 52.3, "changing_bonds_ang": ["Si–F 2.02", "Si–O 1.92", "F–H 1.13", "O–H 1.22"]}, {"between": ["the products' complex", "an adduct"], "is_a_saddle": true, "energy_kJ_per_mol": 129.6, "changing_bonds_ang": ["Si–C 2.11", "C–H 1.36", "O–H 1.27"]}, {"between": ["the products' complex", "an adduct"], "is_a_saddle": true, "energy_kJ_per_mol": 144.7, "changing_bonds_ang": ["Si–C 2.04", "Si–F 2.20", "C–H 1.36", "F–H 1.21"]}]}, "starts_in_the_search": 7866, "series": ["Si–CH₃, with OH or F on the centre, in which what changes is the number of F groups on the centre", "SiF₃ bound to an organic group, in which what changes is the group that leaves", "SiF₃ bound to a bridging C, in which what changes is the group that leaves", "SiF₃–CH₃ with each etchant"], "structures_ang": {"the separate cluster": ["C -0.373 -0.771 -0.523", "Si 0.302 0.623 0.422", "F 0.434 0.323 1.987", "F 1.766 1.061 -0.048", "F -0.587 1.948 0.321", "H 0.281 -1.651 -0.417", "H -0.444 -0.506 -1.590", "H -1.378 -1.027 -0.152"], "the reactants' complex": ["F 0.987 -0.640 -0.798", "Si 2.219 -0.074 0.045", "F 3.516 -0.691 -0.663", "F 2.283 1.491 -0.276", "C 2.152 -0.459 1.818", "F -2.125 -2.093 -0.518", "O -0.987 1.962 -1.665", "O -1.431 -1.007 1.508", "O -1.885 -0.421 -2.680", "O -0.748 1.499 0.996", "H 1.285 0.031 2.283", "H 2.069 -1.548 1.961", "H 3.071 -0.106 2.310", "H -1.267 -0.829 -3.305", "H -0.113 2.142 -2.043", "H -0.848 1.698 0.028", "H -1.809 -1.632 0.350", "H -0.644 -1.435 1.883", "H -1.951 -1.058 -1.936", "H -1.271 1.103 -2.068", "H -1.335 2.124 1.448", "H -1.165 -0.057 1.321"], "saddle 1": ["F 0.349 -0.576 1.314", "Si 1.766 0.092 0.983", "F 2.453 0.096 2.449", "F 1.545 1.666 0.759", "C 2.881 -0.790 -0.162", "F 0.464 0.236 -1.262", "O -1.216 2.754 1.356", "O -1.608 1.262 -0.797", "O -0.679 -2.185 -1.405", "O -2.898 -0.981 -0.334", "H 3.768 -1.149 0.382", "H 3.203 -0.120 -0.972", "H 2.363 -1.649 -0.612", "H -0.593 0.800 -1.028", "H -1.587 2.370 2.167", "H -0.254 2.708 1.480", "H -1.512 1.811 0.039", "H -2.205 0.477 -0.585", "H -0.159 -1.346 -1.370", "H -0.226 -2.789 -0.797", "H -3.677 -1.142 -0.888", "H -2.178 -1.545 -0.717"], "intermediate 1": ["F -0.487 -2.211 -1.502", "Si 0.462 -1.617 -0.224", "F -0.939 -1.262 0.593", "F 1.068 -0.477 -1.270", "C 1.382 -3.194 0.114", "F 1.308 -0.762 1.037", "O 1.373 1.923 1.180", "O -0.789 2.551 -0.030", "O -2.561 0.964 0.946", "O -0.366 1.620 -2.395", "H 2.459 -3.036 -0.062", "H 1.271 -3.473 1.174", "H 1.044 -4.031 -0.512", "H 1.390 0.937 1.187", "H 1.384 2.192 2.112", "H 0.082 2.333 0.479", "H -1.521 1.965 0.383", "H -0.657 2.218 -0.991", "H -2.761 1.122 1.883", "H -2.086 0.110 0.921", "H 0.122 0.800 -2.183", "H -1.178 1.328 -2.840"], "saddle 2": ["F -1.278 1.218 1.908", "Si 0.350 0.916 1.785", "F 0.088 -0.671 1.549", "F 0.633 1.257 3.347", "C 0.401 2.540 0.546", "F 1.964 0.752 1.427", "O -2.390 -0.778 -0.883", "O -0.141 0.638 -1.198", "O -0.790 -2.987 -0.659", "O 1.520 -1.523 -1.305", "H 0.610 2.951 1.558", "H 1.291 2.811 -0.037", "H -0.507 3.069 0.230", "H 0.522 -0.095 -1.281", "H -2.801 -0.604 -0.022", "H -1.915 -1.641 -0.774", "H 0.145 1.473 -0.135", "H -1.024 0.180 -1.080", "H -0.938 -3.692 -1.308", "H 0.067 -2.578 -0.913", "H 2.209 -1.517 -0.621", "H 1.985 -1.723 -2.133"], "the products' complex": ["F 0.879 2.348 -3.236", "Si 1.047 1.681 -1.756", "F 1.682 3.126 -1.159", "F 0.412 0.224 -2.356", "C 1.622 -0.760 1.387", "F 2.462 0.927 -1.457", "O -0.203 1.733 -0.642", "O -1.636 -0.501 2.618", "O -1.877 -0.083 0.088", "O -0.928 -1.955 -1.379", "H 1.123 -1.202 0.514", "H 1.267 0.271 1.523", "H 2.710 -0.756 1.227", "H 1.386 -1.353 2.284", "H -0.184 2.494 -0.042", "H -2.406 -0.959 2.993", "H -0.875 -1.063 2.839", "H -1.583 -0.907 -0.447", "H -1.226 0.657 -0.179", "H -1.765 -0.273 1.087", "H -1.548 -2.320 -2.030", "H -0.360 -1.332 -1.877"]}, "run_times": ["search by a learned potential (OrbMol-v2) plus a model of solvation, 2 runs (14 to 22 atoms): 386 to 1,577 s each on 16 vCPUs (AMD EPYC).", "convergence of saddles, with the descents to their ends, by B3LYP-D4 in C-PCM water, in PySCF, 6 runs (22 atoms): 286 to 1,041 s each on 8 vCPUs (AMD EPYC, Intel Xeon).", "relaxation of the lowest candidates by B3LYP-D4 in C-PCM water, in PySCF, 3 runs (22 atoms): 249 to 365 s each on 8 vCPUs (AMD EPYC).", "vibrations by B3LYP-D4 in C-PCM water, in PySCF, 5 runs (22 atoms): 311 to 607 s each on 16 vCPUs (AMD EPYC, Intel Xeon).", "def2-TZVPD single points in PySCF, in four functionals in SMD water, and in ωB97M-V also in C-PCM and a vacuum, 13 runs (2 to 22 atoms): 11 to 925 s each on 4 vCPUs (AMD EPYC, Intel Xeon).", "search by a learned potential (OrbMol-v2) plus a model of solvation, 4 runs (2 to 8 atoms): 11 to 22 s each on 4 vCPUs (AMD EPYC, Intel Xeon).", "relaxation of the lowest candidates by B3LYP-D4 in C-PCM water, in PySCF, 5 runs (2 to 14 atoms): 12 to 144 s each on 4 vCPUs (AMD EPYC, Intel Xeon).", "vibrations by B3LYP-D4 in C-PCM water, in PySCF, 5 runs (2 to 14 atoms): 7 to 233 s each on 4 vCPUs (AMD EPYC)."]}